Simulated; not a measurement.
{"material": "amorphous SiO₂/largely crystalline HfO₂ with an oxide layer of 50% Ge and 50% Lu", "family": "dipole layers between amorphous silica and largely crystalline hafnia", "design": {"dopant": "Ge", "codopant": "Lu", "share": 50}, "added_cations_1e14_per_cm2": {"Ge": 3.63, "Lu": 3.63}, "method": "Learned potentials made this structure. NEP89 quenched the two films, and PET-MAD relaxed them, and then, with every mass set to 25 u, melted the middle of the stack at 5000 K, held it at 3200 K for 4.5 ps, cooled it to 1400 K in 9 ps and then to 100 K, and relaxed it. r²SCAN at 500 eV (PAW, Γ point, dipole correction) then relaxed it for up to 12 steps, towards 0.12 eV/Å. Atoms tagged 0 stayed where the potentials put them, and those tagged 2 moved as one body. The undoped stacks' and crystalline oxides' values were calculated beforehand in the DFT code, with the same PAW files. A threshold shift is the vacuum step of a blank, which is the same stack with a layer of HfO₂, less this stack's.", "check_against_measurements": "This method missed its check: for six elements, differences between mean shifts were 0.32 V off, where 0.25 was allowed and predicting no change gives 0.44. That supports a large change's direction, and not its size. The other quantities are unchecked. No measured shift was compared for Ge. No measured shift was compared for Lu.", "limits": "There is no silicon channel, gate metal or fixed charge, and the layer was put at the interface by hand. The potentials have no explicit long-range electrostatics. PET-MAD's energies favour large dipoles more than r²SCAN's do, so it probably exaggerates differences between layers. The slab's free faces can set its gap. The melt's height is fixed by an assumed volume for each oxide, which the added thickness mostly repeats.", "note": "This is one small glass. Its step scatters from glass to glass by 0.6 to 1.2 V, depending on the layer, so only the mean of many is a prediction. A state's shares are as the DFT code divides it among the atoms, and another division would give other shares.", "zero_of_the_shifts": "The blank only adds HfO₂ to HfO₂, which should shift nothing, yet its vacuum step lies 0.26 ± 0.05 V from that of the stack with no layer, for an unknown cause. So the zero of these shifts is unsure by about that much, and those from the blank were mostly more negative than the measured ones. This layer's mean shift is negative from the blank and positive from the stack with no layer, so the calculation doesn't show which way it moves a threshold.", "threshold_shift_of_all_cells_V": {"mean": -0.124, "standard_error": 0.075, "cells": 124, "mean_from_the_stack_with_no_layer": 0.142}, "r2SCAN": {"vacuum_step_hafnia_less_silica_eV": -1.422, "slab_gap_eV": 3.918, "highest_filled_state_shares": {"O": 0.92, "Si": 0.0, "Hf": 0.02, "Ge": 0.01, "Lu": 0.05}, "lowest_empty_state_shares": {"O": 0.61, "Si": 0.04, "Hf": 0.09, "Ge": 0.22, "Lu": 0.04}, "threshold_shift_V": 0.32, "largest_force_left_eV_per_angstrom": 0.086, "dopants": {"Ge": {"effective_coordination_number": 4.17, "oxygen_bond_angstrom": 1.772, "share_of_its_oxygens_on_Si": 0.27, "share_of_its_oxygens_on_Hf": 0.53}, "Lu": {"effective_coordination_number": 5.13, "oxygen_bond_angstrom": 2.182, "share_of_its_oxygens_on_Si": 0.32, "share_of_its_oxygens_on_Hf": 0.63}}, "Si_O_Si_bridges": 42, "oxygens_on_one_Si": 12, "O_O_bonds": 0}, "structure_from_the_learned_potentials": {"cell_angstrom": [10.5, 10.5, 29.0], "elements": "O Si O Si O O Si Si O Si O Si O O O O Si O O O O Si Si O O O Si O O O O O Si O O O O Si O O O O Si O O Si Si Si O O O Si O O Si O O O O O O Si Si O O O O O Si Si Si Si O O O O O Hf O Hf O Hf O O O O Hf O O O Hf O O O Hf Hf O O O O O Hf O O O Hf O O O O O Hf Hf Hf Hf Hf Hf O O Hf O O O O Hf Hf O Hf O O Hf O Hf O O O O Hf Hf Hf O O O O Ge O O O O O Lu O O O O O Ge O O Lu Lu Ge Lu Ge O O", "tags": "1100011110000011101010000110011010101000100101000000110010011111111111001212111211112212122112111112212212221221121221222122121222221111221212111111111111111111111111", "positions_angstrom": [[1.34, 9.37, 15.873], [7.41, 2.65, 11.122], [5.775, 4.204, 5.492], [0.482, 7.724, 6.135], [7.397, 4.171, 7.502], [2.998, 3.463, 9.753], [6.466, 10.355, 11.504], [4.443, 5.518, 16.806], [6.941, 4.047, 11.708], [7.151, 4.893, 6.055], [1.87, 5.605, 8.37], [2.647, 4.184, 8.381], [4.549, 8.046, 6.393], [10.038, 4.964, 7.366], [6.969, 2.6, 9.575], [5.78, 5.166, 13.745], [5.804, 7.12, 9.82], [0.224, 9.252, 5.591], [7.341, 7.71, 9.761], [6.677, 8.81, 7.506], [6.803, 1.381, 11.903], [1.114, 0.074, 6.043], [10.056, 5.0, 5.735], [2.691, 8.866, 8.296], [0.391, 0.531, 7.411], [1.955, 4.794, 11.576], [2.977, 3.473, 11.338], [0.072, 7.45, 7.71], [1.223, 1.496, 5.262], [0.013, 5.903, 9.972], [4.904, 10.243, 11.899], [8.544, 4.627, 5.231], [3.074, 8.581, 9.863], [0.797, 4.043, 5.255], [3.276, 1.889, 11.703], [3.434, 2.932, 5.546], [6.904, 10.173, 9.925], [5.918, 7.465, 7.024], [4.088, 4.281, 7.645], [10.306, 6.548, 5.253], [3.352, 5.478, 18.025], [8.363, 1.619, 7.596], [0.286, 5.98, 8.391], [10.386, 1.78, 14.548], [2.669, 10.062, 6.097], [7.774, 8.22, 13.508], [9.507, 0.617, 8.219], [7.537, 9.067, 8.851], [5.611, 6.534, 8.316], [2.092, 7.518, 6.083], [8.942, 9.605, 8.324], [4.738, 3.371, 6.449], [8.98, 2.588, 11.411], [10.06, 1.111, 9.67], [7.131, 2.637, 7.986], [1.788, 3.089, 7.508], [10.101, 0.17, 12.198], [5.706, 2.26, 7.219], [6.842, 6.506, 6.087], [5.258, 6.86, 16.936], [4.674, 8.29, 9.965], [10.114, 1.43, 11.247], [5.732, 4.983, 12.174], [5.572, 6.14, 11.063], [4.31, 4.062, 12.123], [2.317, 7.262, 10.444], [7.269, 9.284, 12.42], [2.665, 9.879, 10.774], [3.381, 0.282, 11.944], [1.263, 6.178, 11.027], [1.808, 2.898, 5.871], [3.081, 8.616, 6.731], [0.857, 2.426, 11.857], [1.972, 9.068, 23.765], [4.474, 9.566, 15.666], [5.472, 9.066, 23.761], [5.132, 8.111, 19.471], [0.202, 7.92, 19.867], [7.063, 8.662, 17.925], [3.723, 2.669, 23.327], [9.123, 10.274, 15.833], [3.895, 1.47, 19.606], [7.972, 6.717, 12.94], [7.366, 5.374, 18.398], [3.725, 4.138, 21.936], [7.224, 4.137, 21.945], [6.82, 3.486, 17.841], [1.981, 6.625, 23.71], [3.464, 5.36, 15.469], [0.222, 4.141, 21.949], [7.221, 2.664, 23.332], [2.995, 8.165, 17.821], [5.536, 0.217, 20.178], [8.971, 6.624, 23.717], [3.495, 6.923, 19.673], [10.419, 1.861, 19.696], [9.389, 6.869, 16.639], [9.961, 4.368, 13.727], [2.263, 5.253, 20.191], [1.976, 3.817, 23.757], [7.226, 1.412, 21.746], [4.892, 8.846, 17.463], [3.73, 6.667, 21.751], [0.214, 1.415, 21.751], [0.266, 1.282, 17.826], [5.475, 5.256, 22.233], [0.22, 9.387, 21.951], [7.225, 6.665, 21.754], [1.006, 6.37, 14.923], [3.72, 9.386, 21.945], [8.97, 3.816, 23.765], [8.31, 8.585, 16.383], [9.435, 5.352, 18.073], [3.723, 7.918, 23.338], [1.842, 10.433, 17.606], [0.222, 7.92, 23.345], [8.972, 5.257, 22.241], [2.055, 8.094, 20.358], [5.473, 1.373, 23.697], [7.222, 7.917, 23.341], [3.721, 1.412, 21.745], [5.335, 4.149, 16.592], [7.224, 9.384, 21.947], [5.473, 6.622, 23.711], [9.819, 6.338, 13.622], [0.22, 2.669, 23.335], [5.694, 2.598, 19.255], [5.473, 0.0, 22.228], [0.224, 6.667, 21.759], [8.97, 9.068, 23.769], [1.97, 0.004, 22.234], [5.469, 3.815, 23.758], [6.804, 6.932, 19.592], [0.693, 6.408, 18.594], [1.864, 0.609, 19.905], [2.474, 1.142, 16.062], [1.97, 1.377, 23.702], [8.97, 0.004, 22.235], [7.262, 1.083, 19.566], [1.975, 5.257, 22.235], [8.526, 2.688, 19.549], [8.968, 1.374, 23.708], [9.053, 0.18, 20.096], [5.384, 5.667, 20.146], [1.758, 4.874, 15.361], [7.012, 8.308, 14.932], [0.207, 3.866, 19.122], [2.791, 2.891, 18.764], [0.307, 9.024, 18.236], [2.06, 3.602, 14.166], [1.168, 7.534, 16.806], [3.878, 0.122, 18.133], [0.512, 6.884, 12.247], [2.703, 10.479, 13.432], [9.382, 8.382, 14.073], [8.664, 3.824, 16.895], [3.655, 0.44, 14.982], [1.095, 4.461, 16.906], [4.778, 1.644, 14.466], [9.283, 1.797, 16.442], [0.224, 10.144, 14.188], [1.902, 4.383, 18.679], [4.505, 3.653, 14.402], [0.466, 2.996, 13.475], [8.926, 6.748, 19.712], [7.367, 1.492, 17.523]]}, "structure_after_r2SCAN": {"cell_angstrom": [10.5, 10.5, 29.0], "elements": "O Si O Si O O Si Si O Si O Si O O O O Si O O O O Si Si O O O Si O O O O O Si O O O O Si O O O O Si O O Si Si Si O O O Si O O Si O O O O O O Si Si O O O O O Si Si Si Si O O O O O Hf O Hf O Hf O O O O Hf O O O Hf O O O Hf Hf O O O O O Hf O O O Hf O O O O O Hf Hf Hf Hf Hf Hf O O Hf O O O O Hf Hf O Hf O O Hf O Hf O O O O Hf Hf Hf O O O O Ge O O O O O Lu O O O O O Ge O O Lu Lu Ge Lu Ge O O", "tags": "1100011110000011101010000110011010101000100101000000110010011111111111001212111211112212122112111112212212221221121221222122121222221111221212111111111111111111111111", "positions_angstrom": [[0.635, 9.64, 15.862], [7.293, 2.739, 11.101], [5.775, 4.204, 5.492], [0.482, 7.724, 6.135], [7.397, 4.171, 7.502], [3.036, 3.564, 9.771], [6.34, 10.457, 11.386], [3.801, 5.957, 16.884], [6.758, 4.057, 11.804], [7.151, 4.893, 6.055], [1.87, 5.605, 8.37], [2.647, 4.184, 8.381], [4.549, 8.046, 6.393], [10.038, 4.964, 7.366], [6.847, 2.67, 9.559], [5.539, 5.352, 13.778], [5.749, 7.145, 9.821], [0.224, 9.252, 5.591], [7.293, 7.738, 9.787], [6.677, 8.81, 7.506], [6.808, 1.419, 11.874], [1.114, 0.074, 6.043], [10.056, 5.0, 5.735], [2.691, 8.866, 8.296], [0.391, 0.531, 7.411], [1.767, 4.787, 11.57], [2.877, 3.563, 11.341], [0.072, 7.45, 7.71], [1.223, 1.496, 5.262], [-0.052, 5.92, 9.954], [4.762, 10.508, 11.655], [8.544, 4.627, 5.231], [3.012, 8.598, 9.878], [0.797, 4.043, 5.255], [2.997, 1.982, 11.666], [3.434, 2.932, 5.546], [6.874, 10.225, 9.848], [5.918, 7.465, 7.024], [4.088, 4.281, 7.645], [10.306, 6.548, 5.253], [2.694, 5.935, 18.08], [8.363, 1.619, 7.596], [0.286, 5.98, 8.391], [9.751, 2.027, 14.636], [2.669, 10.062, 6.097], [7.314, 8.22, 13.447], [9.507, 0.617, 8.219], [7.537, 9.067, 8.851], [5.611, 6.534, 8.316], [2.092, 7.518, 6.083], [8.942, 9.605, 8.324], [4.738, 3.371, 6.449], [8.88, 2.757, 11.25], [10.03, 1.12, 9.688], [7.131, 2.637, 7.986], [1.788, 3.089, 7.508], [9.634, 0.23, 12.187], [5.706, 2.26, 7.219], [6.842, 6.506, 6.087], [4.611, 7.297, 17.03], [4.62, 8.316, 9.981], [9.907, 1.485, 11.264], [5.584, 5.055, 12.218], [5.451, 6.13, 11.02], [4.137, 4.163, 12.184], [2.267, 7.261, 10.451], [6.921, 9.32, 12.366], [2.523, 9.887, 10.766], [3.218, 0.382, 11.884], [1.166, 6.222, 11.03], [1.808, 2.898, 5.871], [3.081, 8.616, 6.731], [0.602, 2.343, 12.097], [1.29, 9.602, 23.85], [4.187, 10.017, 15.795], [4.791, 9.6, 23.846], [4.49, 8.552, 19.592], [-0.466, 8.286, 19.909], [6.43, 8.946, 17.98], [3.042, 3.202, 23.412], [8.322, 10.481, 15.806], [3.202, 1.907, 19.674], [7.616, 6.791, 12.758], [6.712, 5.743, 18.455], [3.044, 4.672, 22.021], [6.543, 4.67, 22.03], [6.185, 3.871, 17.907], [1.3, 7.159, 23.795], [2.871, 5.778, 15.504], [-0.46, 4.674, 22.034], [6.54, 3.198, 23.417], [2.34, 8.598, 17.834], [4.854, 0.686, 20.247], [8.29, 7.158, 23.802], [2.839, 7.382, 19.75], [9.807, 2.226, 19.728], [8.734, 7.191, 16.818], [9.566, 4.542, 13.512], [1.621, 5.707, 20.271], [1.294, 4.35, 23.842], [6.545, 1.945, 21.831], [4.258, 9.295, 17.625], [3.049, 7.2, 21.836], [-0.467, 1.948, 21.836], [-0.378, 1.62, 17.819], [4.794, 5.789, 22.318], [-0.462, 9.92, 22.036], [6.544, 7.198, 21.84], [0.334, 6.595, 14.982], [3.039, 9.92, 22.03], [8.289, 4.349, 23.85], [7.552, 8.747, 16.356], [8.776, 5.638, 18.197], [3.042, 8.451, 23.423], [1.19, 10.763, 17.518], [-0.46, 8.453, 23.43], [8.291, 5.79, 22.326], [1.373, 8.54, 20.388], [4.792, 1.906, 23.782], [6.541, 8.45, 23.426], [3.04, 1.945, 21.83], [4.703, 4.595, 16.679], [6.543, 9.917, 22.032], [4.792, 7.156, 23.796], [9.487, 6.488, 13.414], [-0.461, 3.202, 23.42], [5.024, 3.043, 19.312], [4.792, 0.534, 22.313], [-0.457, 7.201, 21.844], [8.289, 9.601, 23.854], [1.289, 0.537, 22.319], [4.788, 4.348, 23.843], [6.162, 7.318, 19.645], [0.03, 6.756, 18.683], [1.175, 1.14, 20.045], [1.945, 1.309, 15.919], [1.289, 1.91, 23.787], [8.289, 0.537, 22.32], [6.586, 1.571, 19.669], [1.294, 5.79, 22.32], [7.844, 3.179, 19.535], [8.287, 1.907, 23.793], [8.388, 0.678, 20.174], [4.711, 6.116, 20.216], [1.197, 5.162, 15.446], [6.444, 8.261, 14.801], [-0.384, 4.22, 19.221], [2.208, 3.346, 18.761], [-0.317, 9.39, 18.276], [1.551, 3.839, 14.334], [0.49, 7.823, 16.86], [3.152, 0.534, 18.216], [0.394, 6.966, 12.217], [2.673, 10.572, 13.394], [8.868, 8.441, 14.087], [8.044, 4.127, 16.949], [3.301, 0.759, 14.952], [0.507, 4.849, 16.997], [4.353, 2.082, 14.578], [8.536, 2.041, 16.484], [-0.573, 10.353, 14.271], [1.28, 4.817, 18.762], [4.061, 4.08, 14.513], [0.046, 3.128, 13.553], [8.274, 7.018, 19.878], [6.668, 1.83, 17.612]]}, "run_times": ["melt and quench of 2 cells with the learned potential PET-MAD, 64 runs (166 atoms): 2,081 to 5,269 s each on 4 vCPUs (AMD EPYC, Intel Xeon).", "r²SCAN relaxation, 128 runs (166 atoms): 111 to 739 s each on 16 vCPUs (AMD EPYC, Intel Xeon).", "HSE06 single point, 4 runs (166 atoms): 415 to 2,049 s each on 16 vCPUs (AMD EPYC, Intel Xeon)."]}